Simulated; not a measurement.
{"formula": "Rb2TlVI6", "space_group": "R-3", "property": "Bader charges", "method": {"name": "r²SCAN+U+rVV10 (U = 1 eV on V), with Bader's analysis of the density", "program": "our DFT code", "known_error": "In our tests on over 100 crystals, our DFT code's and VASP's mean charges of an element differed by 0.01 e in the median, and by about 0.3 e at most, in perchlorates, where our DFT code's match a calculation with all the electrons."}, "notes": ["A Bader charge is not an oxidation state: in a salt it's usually smaller, and in an alloy it also counts how the atoms share the space.", "Our own script averages the atoms' charges, and gives any maximum of the density on a bond between two like atoms of a non-metal or metalloid to those atoms.", "The values leave out spin–orbit coupling.", "The remaining notes are on the crystal's structure and ground state.", "In our tests on five chlorides and bromides, the gap in r²SCAN with a U was up to 1.5 eV too narrow.", "r²SCAN+U+rVV10 can choose the wrong magnetic order, or give one to a crystal that really has none."], "caution": "The crystal's structure or ground state is in some doubt; see the notes after the results.", "structure": {"cell": {"a": 8.728, "c": 19.091}, "sites": [["Rb", "6c", 0, 0, 0.2515], ["Tl", "3a", 0, 0, 0], ["V", "3b", 0, 0, 0.5], ["I", "18f", 0.0448, 0.4391, 0.2494]], "relaxed_in": "r²SCAN+U+rVV10 (U = 1 eV on V)", "starting_structure": "a calculated one from the Alexandria database"}, "values": {"mean_charges_e": {"Rb": 0.85, "Tl": 0.59, "V": 1.46, "I": -0.63}, "mean_basin_volumes_Å3": {"Rb": 32.2, "Tl": 32.0, "V": 11.7, "I": 51.6}}, "ground_state": {"method": "r²SCAN+U+rVV10", "program": "our DFT code", "energy_above_hull_meV_per_atom": 43, "magnetic_order": "antiferromagnetic", "kind_of_order_is_decided_in_this_method": false}, "notes_on_the_results": {"notes": ["The remaining notes are on the crystal's structure and ground state.", "The magnetic order is undecided, since the lowest states are too close to rank with confidence. The spins lie 8.1 Å or more apart and hardly couple, so they would be paramagnetic at all but the lowest temperatures."]}, "run_times": {"this_property": ["Our DFT code, r²SCAN+U+rVV10 single point with Bader charges (20 atoms, 64 k-points, spin-polarised): 3.6 min on 16 vCPUs (Intel Xeon)."]}}